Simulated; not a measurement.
{"formula": "V3GaN", "space_group": "Pm-3m", "property": "orbital make-up of the electronic states", "method": {"name": "r²SCAN, with Löwdin's projections of the states", "program": "our DFT code", "known_error": "In our tests on 61 crystals, our DFT code and VASP agreed within 0.05 eV on a centre and 1 point on a share nine times in ten, but another choice of orbitals often changes a share by 10 to 60% of itself, and typically moves a centre by 0.1 eV, or by 0.3 for an early metal's d and 0.7 for a metal's p."}, "notes": ["Our DFT code projects the states on free atoms' orbitals, made orthogonal by Löwdin's method, and our own script averages over energy, so counts and shares are approximate.", "A shell's centre is the mean energy of the middle 80% of its filled states, over all its element's atoms, and its marks are the means around their 10% and 90% points. Its count includes its share of the bonds, so a formally empty shell has one too.", "What a shell has below the lowest energy that is counted, as in the 2s bands of N, O and F, is left out, so its count can be short.", "Energies are from the Fermi level, and states are counted down to −12 eV, or −17 for Ga 4s. A shell may have gaps between its marks, so its centre is a mean and needn't be a level. Weight in a distant band can pull a mark far out, and the centre too.", "Densities of states are of both spins, and are converged to about 5%, except beside narrow peaks and in dips. Those at the Fermi level are averaged over about 0.1 eV, so beside a steep edge they take in its tail.", "The rest of the states lies in shells that aren't named, such as most elements' outer s, or in no orbital, as between the atoms. Most metals' empty p shells aren't projected on, so their neighbours' counts and shares take in part of that weight.", "The remaining notes are on the crystal's structure and ground state.", "r²SCAN can give a metal moments that are too large, or that the real one lacks, and can choose the wrong order."], "caution": "The crystal's structure or ground state is in some doubt; see the notes after the results.", "structure": {"cell": {"a": 3.955}, "sites": [["V", "3c", 0, 0.5, 0.5], ["Ga", "1a", 0, 0, 0], ["N", "1b", 0.5, 0.5, 0.5]], "relaxed_in": "r²SCAN", "starting_structure": "a calculated one from the Alexandria database"}, "values": {"filled_shells": {"V 3d": {"electrons_per_atom": 3.8, "centre_eV": -2.04, "lower_mark_eV": -6.0, "upper_mark_eV": -0.3}, "Ga 4s": {"electrons_per_atom": 1.2, "centre_eV": -7.47, "lower_mark_eV": -8.6, "upper_mark_eV": -5.3}, "Ga 4p": {"electrons_per_atom": 2.7, "centre_eV": -3.01, "lower_mark_eV": -5.5, "upper_mark_eV": -1.8}, "N 2p": {"electrons_per_atom": 4.2, "centre_eV": -6.02, "lower_mark_eV": -7.6, "upper_mark_eV": -4.2}}, "states_at_the_fermi_level_per_eV_per_atom": 0.71, "mean_states_per_eV_per_atom_in_ranges_from_the_fermi_level": {"−1.5 to 0 eV": 0.72, "−0.3 to 0 eV": 0.76, "0 to 0.3 eV": 0.7, "0 to 1.5 eV": 0.87}, "shares_at_the_fermi_level_percent": {"V 3d": 88, "Ga 4p": 5, "N 2p": 2, "the rest": 4}, "states_at_the_fermi_level_per_eV_per_atom_of_its_element": {"V 3d": 1.04, "Ga 4s": 0.01, "Ga 4p": 0.17, "N 2p": 0.084}}, "ground_state": {"method": "r²SCAN", "program": "our DFT code", "energy_above_hull_meV_per_atom": 72, "magnetic_order": "antiferromagnetic"}, "notes_on_the_results": {"notes": ["Within 1.5 eV of the Fermi level the density of states, per eV and atom and averaged over about 0.1 eV, is highest (1.71) at the upper end of that range. Within 1.5 eV of the Fermi level it is lowest (0.29) at −1.25 eV.", "The remaining notes are on the crystal's structure and ground state.", "Another structure of this formula, one from the Materials Project in space group Cmcm, lies 67 meV per atom below the crystal.", "In its magnetic order, a distortion strains the crystal by up to 2.7%, which is averaged out in the structure that is given."]}, "run_times": {"this_property": ["Our DFT code, r²SCAN single point with density of states (10 atoms, 8×8×8 k-mesh, 14×14×14 k-mesh for the density of states, spin-polarised): 61 s on 16 vCPUs (Intel Xeon)."]}}